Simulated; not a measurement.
{"formula": "CsMgPuF6", "space_group": "Imma", "property": "electric field gradients and quadrupole couplings", "method": {"name": "r²SCAN+U (U = 1 eV on Pu)", "program": "dft", "known_error": "In our tests on 74 crystals, none a known magnet or with a U, 83 quadrupole couplings lay typically 10% from the measured ones, but small ones can be far off, and in four salts with nearly degenerate d orbitals Fe's Mössbauer splittings were mostly 1.6 to 3 times too large."}, "notes": ["The gradients are for atoms at rest. Vzz is the tensor's principal value of largest size. A coupling is the size of eQVzz/h, for the isotope's tabulated quadrupole moment Q (Stone, IAEA, INDC(NDS)-0833, 2021). A site's number counts its element's sites in the structure's order.", "Spin–orbit coupling is left out, which can move the gradients at and beside Pu. In our tests it moved some heavy elements' by next to nothing, and Bi's in Bi₂Se₃ by over half.", "The gradients are those of the magnetic state, whose order, uneven filling of the orbitals or slight distortion can give a site a gradient or an asymmetry that the structure's symmetry forbids. Where it makes a site's atoms differ, the largest is given. An NQR line leaves out the hyperfine field of that order, which would split it.", "The remaining notes are on the crystal's structure and ground state.", "With spin–orbit coupling a gap in r²SCAN+U is usually too narrow, so it needn't be nearer the real one than the gap without.", "r²SCAN+U can choose the wrong magnetic order, or give one to a crystal that really has none."], "caution": "Some of these results are doubtful; see the notes after them.", "values": {"sites": {"Cs": {"Vzz_1e21_V_per_m2": -5.97, "asymmetry": 0.66, "isotope": "133Cs", "quadrupole_coupling_size_MHz": 0.495, "highest_NQR_line_MHz": 0.101}, "Mg": {"Vzz_1e21_V_per_m2": 1.45, "asymmetry": 0.4, "Vzz_axis": "at 52° to its shortest bond (to F)", "isotope": "25Mg", "quadrupole_coupling_size_MHz": 6.98, "highest_NQR_line_MHz": 2.03}, "Pu": {"Vzz_1e21_V_per_m2": null}, "F1": {"Vzz_1e21_V_per_m2": 1.85, "asymmetry": 0.52}, "F2": {"Vzz_1e21_V_per_m2": 2.49, "asymmetry": 0.65}, "F3": {"Vzz_1e21_V_per_m2": 3.63, "asymmetry": 0.41}}}, "structure": {"cell": {"a": 7.446, "b": 7.975, "c": 10.243}, "sites": [["Cs", "4e", 0, 0.25, 0.5895], ["Mg", "4c", 0.25, 0.25, 0.25], ["Pu", "4a", 0, 0, 0], ["F", "4e", 0, 0.25, 0.1852], ["F", "4e", 0, 0.25, 0.8871], ["F", "16j", 0.236, 0.0705, 0.3841]], "relaxed_in": "r²SCAN+U (U = 1 eV on Pu)", "starting_structure": "a calculated one from the Alexandria database"}, "ground_state": {"method": "r²SCAN+U", "program": "dft", "energy_above_hull_meV_per_atom": 50, "magnetic_order": "ferromagnetic", "kind_of_order_is_decided_in_this_method": false}, "notes_on_the_results": {"notes": ["In 10²¹ V/m², Vzz comes out as +36.1 (asymmetry 0.90) at Pu. That isn't given as a value, since the f shell may be partly filled, and this calculation can't be relied on for which of its orbitals are filled.", "Where the asymmetry is near 1, Vzz's sign and axis say little.", "The remaining notes are on the crystal's structure and ground state.", "The ground state's moments on plutonium are the spins alone, without the orbital moments that spin–orbit coupling brings. The real moments on plutonium, and their order, may be quite different, or they may vanish.", "The magnetic order is undecided, since the lowest states are too close to rank with confidence.", "The electrons with a U may settle in several states, and this is the lowest that a search found in this cell."]}, "run_times": {"this_property": ["r²SCAN+U single point with electric field gradients (18 atoms, 128 k-points, spin-polarised): 72 s on 16 vCPUs (Intel Xeon)."]}}